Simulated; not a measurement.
{"formula": "CdAs2O6", "space_group": "P-31m", "property": "electronic permittivity and Born charges", "method": {"name": "HSE06 perturbation theory, with the ions held, on the structure from r²SCAN", "program": "dft", "known_error": "In our tests of HSE06 on 19 crystals without moments, the electronic permittivity was typically 2% from the measured one, and at worst 35% too low."}, "notes": ["The indices and the reflectance, at normal incidence, hold well below the gap and above the vibrations, and the polarisability is by Clausius and Mossotti's relation. A single permittivity is a mean over directions, and the single index and the reflectance follow from the mean electronic permittivity. The principal indices are listed lowest first, and the birefringence is their spread.", "Tensors have x along a and y in the plane of a and b, and a Born tensor is that of the atom at its site's listed position, with a row for each direction of the field.", "The structure's stability wasn't tested in HSE06.", "The remaining notes are on the crystal's structure and ground state.", "The gap in r²SCAN is typically 20 to 30% too narrow, by our tests."], "structure": {"cell": {"a": 4.845, "c": 4.903}, "sites": [["Cd", "1a", 0, 0, 0], ["As", "2d", "1/3", "2/3", 0.5], ["O", "6k", 0.3757, 0, 0.2915]], "relaxed_in": "r²SCAN", "starting_structure": "a measured one from the Crystallography Open Database"}, "values": {"electronic_permittivity": 3.59, "refractive_index": 1.9, "principal_refractive_indices": [1.804, 1.94, 1.94], "birefringence": 0.136, "reflectance_below_the_gap": 0.096, "electronic_polarisability_Å3_per_formula_unit": 11.0, "electronic_permittivity_tensor": [[3.76, 0, 0], [0, 3.76, 0], [0, 0, 3.25]], "born_charges_e": [{"site": "Cd", "mean": 2.74, "tensor": [[2.53, 0, 0], [0, 2.53, 0], [0, 0, 3.15]]}, {"site": "As", "mean": 4.36, "tensor": [[5.0, 0, 0], [0, 5.0, 0], [0, 0, 3.09]]}, {"site": "O", "mean": -1.91, "tensor": [[-1.72, 0, -0.46], [0, -2.45, 0], [-0.46, 0, -1.56]]}]}, "ground_state": {"method": "r²SCAN", "program": "dft", "energy_above_hull_meV_per_atom": 0, "magnetic_order": "none"}, "run_times": {"this_property": ["HSE06 single point (9 atoms, 3×3×3 k-mesh): 9 s on 16 vCPUs (AMD EPYC).", "HSE06 DFPT permittivity and Born charges with their ground state (9 atoms, 3×3×3 k-mesh, further k-points of its own for the field's response): 30 s on 16 vCPUs (AMD EPYC).", "Together these used 10 vCPU-minutes."]}}